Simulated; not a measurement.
{"formula": "NaAuO2", "space_group": "Cmcm", "property": "electric field gradients and quadrupole couplings", "method": {"name": "r²SCAN", "program": "dft", "known_error": "These runs use's own PAW data, which differ from the ground state's."}, "notes": ["The gradients are for atoms at rest. Vzz is the tensor's principal value of largest size. A coupling is the size of eQVzz/h, for the isotope's tabulated quadrupole moment Q (Stone, IAEA, INDC(NDS)-0833, 2021).", "Spin–orbit coupling is left out, which can move the gradients at and beside Au. In our tests it moved some heavy elements' by next to nothing, and Bi's in Bi₂Se₃ by over half.", "The remaining notes are on the crystal's structure and ground state.", "A real form can lie above another if it is made at high pressure or temperature. DFT can also misrank two forms, as r²SCAN puts rutile above anatase, and hcp Co above bcc.", "In our tests on compounds of Rh, Ir, Pd, Pt or Au with oxygen or a halogen, the gap in r²SCAN was typically 30 to 50% narrower than HSE06's, which may itself be too wide."], "structure": {"cell": {"a": 3.549, "b": 11.238, "c": 5.885}, "sites": [["Na", "4c", 0, 0.2163, 0.25], ["Au", "4c", 0, 0.4967, 0.25], ["O", "8f", 0, 0.3786, 0.5069]], "relaxed_in": "r²SCAN", "starting_structure": "a calculated one from the Materials Project"}, "values": {"sites": {"Na": {"Vzz_1e21_V_per_m2": -0.75, "asymmetry": 0.64, "isotope": "23Na", "quadrupole_coupling_size_MHz": 1.89, "highest_NQR_line_MHz": 1.0}, "Au": {"Vzz_1e21_V_per_m2": -7.86, "asymmetry": 0.69, "Vzz_axis": "along c", "isotope": "197Au", "quadrupole_coupling_size_MHz": 104, "highest_NQR_line_MHz": 55.9}, "O": {"Vzz_1e21_V_per_m2": -14.9, "asymmetry": 0.25, "isotope": "17O", "quadrupole_coupling_size_MHz": 9.2, "highest_NQR_line_MHz": 2.73}}}, "ground_state": {"method": "r²SCAN", "program": "dft", "energy_above_hull_meV_per_atom": 51, "magnetic_order": "none"}, "notes_on_the_results": {"notes": ["By Löwdin's projections in the DFT code, Au's d orbitals hold 9.01 electrons, and dxy + dx²−y² − (dxz + dyz)/2 − dz² is +0.38, with z along the axis of Vzz. These counts move charge from anions to cations, so they compare only between sites with like neighbours, and to about 0.03 electron. A positive imbalance makes Vzz more positive, but uneven p orbitals, which aren't counted, often outweigh it.", "The gradient at Au is less sure than the known error says. Those of linear gold(I) were 11 to 38% too small, and those of square-planar gold(III) up to 1.9 mm/s off, most of all where the measured one is near zero.", "The remaining notes are on the crystal's structure and ground state.", "The crystal lies 51 meV per atom above another structure of this formula, one built by analogy with a form of NaAuSe₂, in space group P2_1/c."]}, "run_times": {"this_property": ["r²SCAN single point with electric field gradients (8 atoms, 384 k-points): 24 s on 4 vCPUs (Intel Xeon).", "r²SCAN single point (8 atoms, 384 k-points): 11 s on 4 vCPUs (AMD EPYC).", "Together these used 2.3 vCPU-minutes."]}}